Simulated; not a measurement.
{"formula": "Sr2TaN3", "space_group": "Cmc2_1", "property": "point defect", "of": {"defect": "interstitial Sr"}, "method": {"name": "r²SCAN supercell at one k-point, searched from several starting structures in PBEsol, relaxed in VASP, given its energies by single points in our DFT code, corrected for its size, and set against HSE06's band edges", "program": "VASP 6.6.1 for the supercells' structures, with our DFT code for their energies, our DFT code for the band edges and the permittivity, and pydefect 0.10.1 for the correction", "known_error": "This sort of defect wasn't checked systematically, but donors' levels deeper than 0.1 eV were 0.4 eV from measured ones on average, and anion vacancies' 0.6 eV; formation energies were 0.5 eV off for Schottky and Frenkel pairs, nearly all in halides, and a like calculation of neutral oxygen vacancies was 0.8 eV off. All those tests but the oxygen vacancies' had VASP's energies for the supercells, and not our DFT code's. The cells weren't relaxed again in our DFT code, which would usually change the energies only slightly."}, "notes": ["Charges from +2 to 0 were calculated, in a supercell of 72 atoms whose images lie 11.2 Å apart. There, at one mean-value k-point, away from Γ, VASP relaxed eight defect structures with PBEsol, and then, with r²SCAN, the best at each charge that the defect held. A relaxation stops, often at its first step in the second functional, once it is predicted to gain under 4 meV more in the first or 8 meV in the second, and that gain is counted. One that runs out of steps may have up to 50 meV left. The size correction (after Kumagai and Oba) uses a static permittivity of 9.3 to 12.9 by axis.", "Only its likeliest places were calculated, so a lower one may have been missed. Only the nearest neighbours are listed, so longer bonds may be left out. HSE06 often makes so wide a gap too narrow, by a few tenths of an eV or, in the widest, by over 2 eV, so levels may lie further from one edge or both than is given, and one just inside the true gap may be missed. The edges' error also passes into the formation energies of charged states, and of those with a shallow or localised carrier.", "The remaining notes are on the crystal's structure and ground state.", "The gap in r²SCAN is typically 20 to 30% too narrow, by our tests."], "caution": "Some of these results are doubtful; see the notes after them.", "values": {"host_band_gap_eV": 3.29, "stable_charges": [2, 1], "further_charges_may_be_stable": true, "transition_levels": [{"charges": "+2/+1", "above_valence_band_eV": null, "below_conduction_band_eV": null}], "formation_energy_with_fermi_level_at_valence_band_top_eV": {"+2": -0.92, "+1": null}, "formation_energy_with_fermi_level_in_mid_gap_eV": 2.36, "growth_for_these_energies": {"favours_the_defect": "most", "chemical_potentials_from_elements_at_0_K_eV": {"Sr": 0.0}, "in_equilibrium_with": ["elemental Sr"]}, "opposite_growth": {"chemical_potentials_from_elements_at_0_K_eV": {"Sr": -1.7}, "in_equilibrium_with": ["N₂ gas at 1000 K and 1 bar", "solid SrTa₂N₄ from Alexandria"], "adds_to_formation_energy_eV": 1.7}}, "structure": {"cell": {"a": 11.783, "b": 6.869, "c": 5.579}, "sites": [["Sr", "8b", 0.1612, 0.1703, 0], ["Ta", "4a", 0, 0.345, 0.4732], ["N", "4a", 0, 0.3933, 0.1271], ["N", "8b", 0.1366, 0.198, 0.5318]], "relaxed_in": "r²SCAN", "starting_structure": "a guess, made by putting other elements into another crystal's structure, and relaxing or resizing it with learned potentials"}, "ground_state": {"method": "r²SCAN", "program": "our DFT code", "energy_above_hull_meV_per_atom": 0, "magnetic_order": "none"}, "notes_on_the_results": {"notes": ["Aligned by the mean electrostatic potential, HSE06's valence-band top lies 0.49 eV below r²SCAN's, and its conduction-band bottom 0.10 eV above r²SCAN's, whose gap is 2.69 eV with the supercell's settings. These values leave out spin–orbit coupling, which hardly changes the ground state's gap. Unless it is said below, a deep level stays put while those edges move, so its depth changes by that edge's shift.", "The formation energies and levels are from single points in our DFT code with r²SCAN, at the same k-point, on the structures that VASP relaxed: the perfect cell's and the defect's at charges of +2, +1 and 0. The elements' energies are our DFT code's too, as the chemical potentials are. The structures, the spins, the orbitals that decide which states count, the trapped electron's binding and the band masses are VASP's. So are r²SCAN's own gap and band edges above.", "The level (+2/+1) isn't settled: at a charge of +1, the search for a trapped electron found only one that has at most a quarter of its orbital on any one atom, and whose depth this method can't give. Such a carrier can still be a small polaron that one atom shares with its neighbours. By r²SCAN or r²SCAN+rVV10, with the self-interaction taken out, most that we examined had over two thirds of their orbital on seven atoms. At a charge of 0 the electron has a wide orbital made of the band's own states, so that electron's energy is counted from the conduction-band bottom, and moves with it from r²SCAN to HSE06.", "At a charge of +2, it has 5 N at 2.48 to 2.61 Å, 2 Sr at 2.78 Å and 2 Ta at 2.98 Å, and one Sr atom has moved 0.8 Å away from it. At a charge of 0, it has 5 N at 2.52 to 2.83 Å, 2 Sr at 2.81 to 2.84 Å and 2 Ta at 2.91 to 2.98 Å.", "At a charge of +1 at least one starting structure didn't settle, or rearranged the whole cell, and is left out. No run was made at a negative charge, since the search stops where PBEsol shows no level of the defect's own for more electrons, so such a state isn't ruled out.", "These further numbers aren't settled. A state at a charge of +1 isn't counted, since a carrier might trap itself more deeply. If it is counted, then by r²SCAN's own states, at +2, +1 and 0, (+2/+1) lies 0.25 eV below the conduction-band bottom, and (+1/0) lies 0.06 eV below the conduction-band bottom. A carrier in a wide orbital is counted from its band edge there, and moves with it from r²SCAN to HSE06. The energy of an electron in a wide orbital depends on the cell. At its one k-point, the perfect crystal's lowest empty level lies 0.29 eV above the conduction-band bottom. At a charge of +1 the search for a trapped electron found one that is bound by 0.61 eV, but only 17% of it lies on its leading atom. The distortion that traps the electron costs 0.56 eV, so that its light would peak at 2.12 eV.", "Whether a charge more negative than +1 is stable isn't known, since that turns on an energy that this method can't give.", "These numbers aren't settled, and are only for information. With the Fermi level at the valence-band top, the formation energy came out at 2.11 eV or less at a charge of +1 and 5.34 eV at 0. A bound isn't a run's energy, but that of the next charge with a weakly bound carrier added.", "N₂ is taken as no richer than at 1000 K and 1 bar, and all else is at 0 K. With the Fermi level less than 0.46 eV above the valence-band top its energy is below zero, so it would form until it had pushed the Fermi level back."]}, "run_times": {"this_property": ["Our DFT code, r²SCAN single point (12 atoms, 48 k-points): 14 s on 4 vCPUs (Intel Xeon).", "Our DFT code, HSE06 single point (12 atoms, 48 k-points): 53 s on 16 vCPUs (Intel Xeon).", "Our DFT code, r²SCAN single point with band energies (12 atoms, 90 k-points, bands at 4 k-points): 20 s on 4 vCPUs (Intel Xeon).", "Our DFT code, r²SCAN DFPT Γ-point phonons, permittivity and Born charges with their ground state (12 atoms, 72 k-points, further k-points of its own for the field's response): 28 s on 16 vCPUs (AMD EPYC).", "pydefect, finite-size charge corrections, 13 runs: 1 to 4 s each on 4 vCPUs (AMD EPYC), summing to 36 s.", "Our DFT code, r²SCAN single point, 4 runs (1 k-point): from 42 s (72 atoms) to 1.9 min (73 atoms, spin-polarised, charged cell) on 4 vCPUs (Intel Xeon), summing to 4.1 min.", "Its runs, timed or not, include those on the perfect crystal, and any on an element, but not those behind its hull of competing phases."]}}